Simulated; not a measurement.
{"formula": "Mn3Al2Si3O12", "space_group": "Ia-3d", "property": "relaxed structure and ground state", "method": {"name": "rVV10", "program": "VASP 6.6.1", "in_general": "The crystal is relaxed with density functional theory in VASP, a plane-wave PAW code, using rVV10, a nonlocal van der Waals functional, with spin. DFT starts from a learned potential's guess (PET-MAD or PET-OMat) where that lies near the starting structure, and from the starting structure too where the guess goes far. A few collinear magnetic orders are tried wherever a moment survives, and the relaxation keeps the starting symmetry unless such an order lowers it. All this is at 0 K, for perfectly ordered crystals, without zero-point energy, spin–orbit coupling or a Hubbard U. VASP gives the energies, forces and stresses, and our own optimiser moves the atoms and the cell, with the stress corrected for the finite cutoff.", "caveats": ["This functional's exchange is a GGA's, which makes a magnetic insulator's gap far too narrow, or closes it. In our test rev-vdW-DF2 gave NiCl₂ 1.0 eV, where HSE06 gave 4.2."]}, "notes": ["This functional's exchange is a GGA's, which makes a magnetic insulator's gap far too narrow, or closes it. In our test rev-vdW-DF2 gave NiCl₂ 1.0 eV, where HSE06 gave 4.2."], "caution": "Some of these results are doubtful; see the notes after them.", "structure": {"cell": {"a": 11.743}, "sites": [["Mn", "24c", 0.125, 0, 0.25], ["Al", "16a", 0, 0, 0], ["Si", "24d", 0.375, 0, 0.25], ["O", "96h", 0.0346, 0.0475, 0.6523]], "relaxed_in": "rVV10", "starting_structure": "a measured one from the Crystallography Open Database", "before_relaxation": {"space_group": "Ia-3d", "cell": {"a": 11.615}, "sites": [["Mn", "24c", 0.125, 0, 0.25], ["Al", "16a", 0, 0, 0], ["Si", "24d", 0.375, 0, 0.25], ["O", "96h", 0.0348, 0.0479, 0.6523]]}}, "values": {"volume_Å3_per_atom": 10.12, "density_g_per_cm3": 4.06, "formation_energy_eV_per_atom": -2.546, "band_gap_eV": 2.3, "least_direct_gap_eV": 2.33, "magnetic_order": "antiferromagnetic", "net_spin_moment_μB_per_formula_unit": 0.0, "largest_atomic_spin_moment_μB": 4.24}, "measured": ["Measured at 298 K: a = 11.615 Å (Rodehorst et al., American Mineralogist 87, 542, 2002; COD 9002692). The relaxed volume is 3.3% larger. In the measured cell, the relaxed fractional coordinates put every atom within 0.01 Å of its measured place."], "notes_on_the_results": {"notes": ["Relaxed Mn₃Al₂Si₃O₁₂: space group Ia-3d, 80 atoms in the primitive cell, 10.12 Å³ per atom, 4.06 g/cm³", "Neighbours: Mn has 8 O (4 at 2.27 and 4 at 2.43 Å). Al has 6 O at 1.92 Å [AlO₆ octahedron]. Si has 4 O at 1.66 Å [SiO₄ tetrahedron, angles 100 to 114°]. O has 1 Si at 1.66 Å, 1 Al at 1.92 Å (Si–O–Al 133°) and 2 Mn at 2.27 and 2.43 Å. The shortest Mn–Si distance is 2.94 Å, Mn–Al 3.28 Å, Al–Si 3.28 Å, Mn–Mn 3.60 Å and Si–Si 3.60 Å.", "Formation energy: −2.546 eV per atom, from antiferromagnetic γ-Mn (space group I4/mmm, not its usual form), fcc Al (space group Fm-3m), Si (space group Fd-3m) and O₂ molecules.", "Magnetism: antiferromagnetic, with no net moment. Spins are opposed in 2/3 of the Mn–Mn pairs at 3.60 Å. The moments within atomic spheres, whose radii are about 0.4 of each atom's shortest bond and so grow with it, are Mn ±4.24; O ±0.05 and 0.00 μB. A doubled cell would be over our limit of 80 atoms, so spins that are one cell apart were parallel in every start.", "This is the lowest state found from seven collinear starts. On the structure relaxed from parallel spins, rougher runs with fewer k-points give the states these energies in meV per Mn, by the share of Mn–Mn pairs that are opposed: this order (2/3 at 3.60 Å, 1/3 at 5.49 Å and 2/3 at 5.87 Å), −16.7; 2/3 at 3.60 Å, 1/3 at 5.49 Å and all at 5.87 Å, −16.7; 2/3 at 3.60 Å, 2/3 at 5.49 Å and none at 5.87 Å, −14.1; half at 3.60 Å, half at 5.49 Å and none at 5.87 Å, −13.8; parallel, 0. With the full k-points, and relaxed only where that promised a gain, this state lies 16.7 meV per Mn below parallel spins. Relaxing this order promised next to no gain, so its structure is the one to which the parallel start relaxed. The list leaves out further states, from −10.7 up.", "By our own fit to the orders' energies, the Mn–Mn pairs at 3.60 Å favour opposed spins, yet this order has 1/3 of them parallel. So a non-collinear order, which this search leaves out, is likely to be lower.", "Band gap (rVV10): 2.30 eV, indirect, from N to Γ. The least direct gap is 2.33 eV, at N."]}, "run_times": {"this_calculation": ["The learned potential PET-OMat, first guess at the structure, which DFT may not use (80 atoms): 19 s on 4 vCPUs (Intel Xeon).", "VASP, rVV10 single point, 11 runs (80 atoms, spin-polarised): from 6.9 min (2×2×2 k-mesh, light settings) to 26 min (3×3×3 k-mesh) on 32 vCPUs, summing to 2.1 h.", "The learned potential PET-OMat, finite-difference Hessian to precondition DFT's relaxation (80 atoms): 13 s on 4 vCPUs (AMD EPYC).", "VASP, rVV10 relaxation (80 atoms, 2×2×2 k-mesh, spin-polarised, 3 steps): 26 min on 32 vCPUs (AMD EPYC).", "VASP, rVV10 single point with band energies (80 atoms, 3×3×3 k-mesh, bands at 39 k-points, spin-polarised): 2.2 h on 32 vCPUs (AMD EPYC).", "Together these used 152 vCPU-hours."]}}